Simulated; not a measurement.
{"formula": "Bi2MnTiO6", "space_group": "R3", "property": "spontaneous polarisation and its reversal", "method": {"name": "r²SCAN+U (U = 1.7 eV on Mn and 1.4 eV on Ti), by the Berry phase along a path from a relaxed non-polar structure, at 0 K", "program": "The DFT code, with our own scripts for that structure, the path, the branch and the barrier", "known_error": "In our tests on 22 ferroelectric phases, the polarisation at 0 K was typically 28% from the one measured at finite temperature and usually too high, by half or more in all five with barriers under 5 meV per atom. At worst it was 6.6 times the measured one in SrBi₂Ta₂O₉ and 3.5 times in Sn₂P₂S₆, or 1.9 and 2.3 times other published values, which we took up only after seeing those misses. No measurement tests the barrier or the field."}, "notes": ["The polarisation is the change from the reference, a non-polar structure halfway to the reversed crystal, on the one branch that the Berry phase follows over 11 points of a path from there to the crystal, which are interpolated and not relaxed. It is the charge that this route carries, and one that moves other atoms, or turns whole molecules, can give another size or the opposite sign.", "The reference was relaxed with its symmetry held, and is given with its own axes, origin and order of sites.", "The shifts of the crystal's sites run from the reference to the crystal, and are measured from the mean of the O atoms.", "The ideal field comes from the path's steepest slope of the energy against the polarisation, with the whole crystal turning over at once. Real crystals switch at far lower fields, by moving the walls between domains, if they don't break down first.", "Of six far references that were found, DFT was given only the two that a learned potential, PET-OMat, chose after relaxing each itself. No value here is the potential's.", "References were sought only in the cell of the crystal's magnetic order. An antipolar order that needs a larger cell wasn't tried, and could lie far lower, even below the crystal.", "Where a cation has a lone pair, as Pb, Bi and Sn can, r²SCAN can greatly overstate the polar distortion, as it did in PbTiO₃ and Sn₂P₂S₆.", "The values leave out spin–orbit coupling.", "The remaining notes are on the crystal's structure and ground state.", "In our tests on oxides, the gap in r²SCAN with a U missed measured ones by 0.5 eV on average, and was about as often too wide as too narrow.", "With spin–orbit coupling a gap in r²SCAN+U is usually too narrow, so it needn't be nearer the real one than the gap without.", "r²SCAN+U can choose the wrong magnetic order, or give one to a crystal that really has none."], "caution": "Some of these results are doubtful; see the notes after them.", "structure": {"cell": {"a": 5.677, "c": 14.164}, "sites": [["Bi", "3a", 0, 0, 0], ["Bi", "3a", 0, 0, 0.496], ["Mn", "3a", 0, 0, 0.7207], ["Ti", "3a", 0, 0, 0.2161], ["O", "9b", -0.0018, 0.5672, 0.9429], ["O", "9b", 0.0985, 0.3733, 0.7811]], "relaxed_in": "r²SCAN+U (U = 1.7 eV on Mn and 1.4 eV on Ti)", "starting_structure": "a calculated one from the Alexandria database"}, "values": {"spontaneous_polarisation_μC_per_cm2": 109, "switching_barrier_upper_bound_meV_per_atom": 76.2, "polar_well_depth_upper_bound_meV_per_atom": 29.5, "ideal_switching_field_upper_bound_MV_per_cm": 30.3, "its_components_along_the_axes_μC_per_cm2": {"c": 110}, "quanta_between_branches_μC_per_cm2": {"c": 172}, "shifts_along_the_polarisation_Å": {"Bi1": 0.41, "Bi2": 1.09, "Mn": 0.36, "Ti": 0.29, "O1": -0.15, "O2": 0.15}, "reference_band_gap_eV": 2.25, "reference_energy_above_the_crystal_meV_per_atom": 29.5, "reference_structure": {"space_group": "R-3", "cell": {"a": 5.788, "c": 13.426}, "sites": [["Bi", "6c", 0, 0, 0.276], ["Mn", "3a", 0, 0, 0], ["Ti", "3b", 0, 0, 0.5], ["O", "18f", 0.0421, 0.4322, 0.258]]}}, "ground_state": {"method": "r²SCAN+U", "program": "dft", "energy_above_hull_meV_per_atom": 22, "magnetic_order": "antiferromagnetic"}, "notes_on_the_results": {"notes": ["The path has a hump, 47% of the way from the crystal to the reference. It may be far smaller or absent on a better path, and another route could be easier. Without the hump, the barrier would be the reference's own height.", "The path has a gap at every point that was calculated.", "The search went on to far references, which take a large shear, or a shift of over 1.2 Å for some atom or 0.56 Å as a root mean square. Their paths' values are printed only for comparison, since a real crystal may well not switch by so long a route.", "A far one, in space group P-1, lies 403 meV per atom above the crystal. Its unrelaxed path's barrier is 503 meV per atom, and it carries 23.4 μC/cm².", "A far one, in space group P-1, lies 282 meV per atom above the crystal. It gives no polarisation, since its moments aren't the crystal's."]}, "run_times": {"this_property": ["r²SCAN+U relaxation, 5 runs (20 atoms, spin-polarised): from 19 s (72 k-points, 2 steps) to 46 s (32 k-points, 14 steps) on 16 vCPUs (Intel Xeon), summing to 2.6 min.", "r²SCAN+U single point, 3 runs (20 atoms, spin-polarised): from 24 s to 29 s (both of those: 168 k-points) on 16 vCPUs (Intel Xeon), summing to 78 s.", "r²SCAN+U single point with band energies, 9 runs (20 atoms, spin-polarised): from 42 s (168 k-points, bands at 17 k-points) to 82 s (168 k-points, bands at 250 k-points) on 16 vCPUs (Intel Xeon), summing to 8.8 min.", "r²SCAN+U single point with Berry-phase polarisation, 33 runs (20 atoms, spin-polarised): from 11 s (75 k-points) to 46 s (90 k-points) on 16 vCPUs, summing to 16 min.", "The learned potential PET-OMat, screening of polarisation-switching paths (20 atoms, 6 paths): 56 s on 4 vCPUs (AMD EPYC).", "Together these used 7.6 vCPU-hours."]}}